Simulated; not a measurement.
{"formula": "TlSr2NdCu2O7", "space_group": "Pmm2", "property": "band gap", "method": {"name": "HSE06, without phonons or spin–orbit coupling, but for the values that name the coupling", "program": "our DFT code", "known_error": "In our tests on nine magnetic oxides of copper, HSE06's gap was always wider than the measured one, by 1.4 eV on average."}, "notes": ["Whether the gap is direct is judged in the zone of the magnetic cell, which is twice as large as the crystal's primitive cell and folds its bands.", "Real 4f levels can lie within the gap, and absorb light below it.", "That is with the moments along c, and is only an estimate, since a magnet's band edges may be other states in the two methods.", "The remaining notes are on the crystal's structure and ground state.", "Nd is calculated as trivalent, with its 4f electrons held in the core, so their moment and levels are left out. Its PAW file is pslibrary's, regenerated with an added f projector that was set by agreement with VASP.", "The ground state's values with spin–orbit coupling are our DFT code's without it, plus the changes that VASP finds in r²SCAN, since our DFT code can't add it with our PAW files that hold 4f electrons in the core.", "r²SCAN can choose the wrong magnetic order, or give one to a crystal that really has none."], "structure": {"cell": {"a": 3.832, "b": 12.1, "c": 3.847}, "sites": [["Tl", "1a", 0, 0, 0], ["Sr", "2h", 0.5, 0.2056, 0.4437], ["Nd", "1d", 0.5, 0.5, 0.4415], ["Cu", "2g", 0, 0.3566, 0.9411], ["O", "1c", 0.5, 0, 0.3617], ["O", "2g", 0, 0.1715, 0.9236], ["O", "2g", 0, 0.3712, 0.441], ["O", "2h", 0.5, 0.3718, 0.942]], "relaxed_in": "r²SCAN", "starting_structure": "a calculated one from the Materials Project"}, "values": {"band_gap_eV": 2.31, "gap_type": "indirect", "least_direct_gap_eV": 2.96, "band_gap_with_spin_orbit_eV": 2.28, "sizes_of_the_largest_moments_within_atomic_spheres_μB": {"Cu": 0.68}}, "ground_state": {"method": "r²SCAN", "program": "our DFT code", "energy_above_hull_meV_per_atom": 0, "band_gap_eV": 0.44, "band_gap_with_spin_orbit_eV": 0.41, "magnetic_order_without_4f_moments": "antiferromagnetic"}, "notes_on_the_results": {"notes": ["The gap with spin–orbit coupling is HSE06's, less the 0.03 eV that the coupling takes from the gap in VASP's r²SCAN on this structure."]}, "run_times": {"this_property": ["Our DFT code, HSE06 single point with band energies (26 atoms, 18 k-points, bands at 4 k-points, spin-polarised): 9.2 min on 16 vCPUs (Intel Xeon)."]}}